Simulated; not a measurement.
{"formula": "Sr2LaMoO6", "space_group": "C2/m", "property": "dielectric response", "method": {"name": "r²SCAN+U (U = 2.7 eV on Mo) finite displacements for the vibrations and the Born charges, by forces and Berry phases, and HSE06 perturbation theory for the electronic permittivity, at 0 K, in its magnetic order and averaged over that order's domains", "program": "dft", "known_error": "In our tests of this method on magnetic insulators in which HSE06 gave a value, most of them with a U, the electronic permittivity was typically 5% from the measured one (12 crystals, whose mean errors reached 10%), and the static one typically 7% (15, many measured at room temperature, whose mean errors reached 21%), but no tested crystal had a moment on a 4d or 5d metal."}, "notes": ["Perturbation theory here doesn't take r²SCAN with spin, so the electronic permittivity is HSE06's, on the same structure.", "The indices and the reflectance, at normal incidence, hold well below the gap and above the vibrations, and the polarisability is by Clausius and Mossotti's relation. A single permittivity is a mean over directions, and the single index and the reflectance follow from the mean electronic permittivity. The principal indices are listed lowest first, and the birefringence is their spread.", "Tensors have x along a and y in the plane of a and b, and a Born tensor is that of the atom at its site's listed position, with a row for each direction of the field. An element's sites are numbered in the structure's order.", "The listed frequencies are harmonic, at Γ and transverse, with each degenerate set given once. Stability away from Γ wasn't calculated.", "The remaining notes are on the crystal's structure and ground state.", "The gap in r²SCAN+U may be too narrow, but a U on Mo or W can also open a gap in a crystal that is really a metal.", "r²SCAN+U can choose the wrong magnetic order, or give one to a crystal that really has none.", "A U can give moments to a compound with one d electron that really has none, as it does the metal SrVO₃, and VO₂, whose ions really pair."], "caution": "Some of these results are doubtful; see the notes after them.", "structure": {"cell": {"a": 10.136, "b": 5.989, "c": 6.01, "beta": 124.53}, "sites": [["Sr", "4i", 0.2452, 0, 0.7202], ["La", "2a", 0, 0, 0], ["Mo", "2d", 0, 0.5, 0.5], ["O", "4i", 0.285, 0, 0.1799], ["O", "8j", 0.0621, 0.2646, 0.3349]], "relaxed_in": "r²SCAN+U (U = 2.7 eV on Mo)", "starting_structure": "a calculated one from the Alexandria database"}, "values": {"static_permittivity": null, "electronic_permittivity": 4.36, "ionic_permittivity": null, "refractive_index": 2.09, "principal_refractive_indices": [2.072, 2.093, 2.101], "birefringence": 0.03, "reflectance_below_the_gap": 0.124, "electronic_polarisability_Å3_per_formula_unit": 19.0, "static_permittivity_tensor": null, "electronic_permittivity_tensor": [[4.29, 0, 0.01], [0, 4.38, 0], [0.01, 0, 4.42]], "born_charges_e": [{"site": "Sr", "mean": 2.49, "tensor": [[2.46, 0, 0.05], [0, 2.51, 0], [-0.07, 0, 2.49]]}, {"site": "La", "mean": 4.79, "tensor": [[4.33, 0, -0.64], [0, 4.7, 0], [0.62, 0, 5.34]]}, {"site": "Mo", "mean": 6.72, "tensor": [[6.91, 0, 0.98], [0, 6.24, 0], [0.29, 0, 7.01]]}, {"site": "O1", "mean": -2.83, "tensor": [[-3.3, 0, -1.59], [0, -1.57, 0], [-1.52, 0, -3.61]]}, {"site": "O2", "mean": -2.71, "tensor": [[-2.39, 1.07, 0.68], [1.0, -3.21, -1.14], [0.57, -1.05, -2.53]]}], "infrared_active_frequencies_cm-1": [37, 126, 148, 149, 166, 198, 219, 238, 292, 318, 329, 347, 445, 465, 473], "permittivity_that_each_adds": null, "other_optical_frequencies_cm-1": [89, 133, 141, 153, 174, 277, 348, 364, 402, 509, 530, 750], "highest_polar_longitudinal_frequency_cm-1": 718}, "ground_state": {"method": "r²SCAN+U", "program": "dft", "energy_above_hull_meV_per_atom": 56, "magnetic_order": "antiferromagnetic"}, "notes_on_the_results": {"notes": ["The static permittivity is too unsure to count as a result. It rests on a polar vibration so soft, at 37 cm⁻¹, that a small error in the forces would change it by more than a fifth. As calculated, the static permittivity would be 210 along b, and from 20.2 to 35.9 in the plane of a and c, with a mean of 88.8. The polar vibrations' mean frequency, weighted by what each adds and taken over inverse squares, is only roughly 42 cm⁻¹.", "The lowest optical vibration's kinetic energy is 72% O and 26% Sr, and the highest one's 100% O.", "Where the gap without exact exchange is narrow or closed, as it is here, HSE06's electronic permittivity can be far off.", "The structure's symmetry forbids piezoelectricity.", "For comparison, the crystal was relaxed again and calculated wholly in PBEsol, with a U of 4.38 eV on Mo. Its volume there is 1.9% smaller. Its gap on the k-mesh is then 1.27 eV. That gives a mean electronic permittivity of 5.02 and no firm static one, with the lowest vibration at 34 cm⁻¹. That relaxation, and any run in PBEsol with phonons or Berry phases, count in this record's times, but not in its values.", "The remaining notes are on the crystal's structure and ground state.", "Another structure of this formula, one built by analogy with a form of Sr₂GdMoO₆, in space group P2_1/c, lies 9 meV per atom below the crystal."]}, "run_times": {"this_property": ["r²SCAN+U finite-difference Γ-point phonons with their ground state, 2 runs (20 atoms, spin-polarised): 27 min (80 k-points) and 28 min (288 k-points) on 16 vCPUs.", "r²SCAN+U single point with Berry-phase polarisation, 31 runs (20 atoms, 210 k-points, spin-polarised): 61 s to 3.3 min each on 16 vCPUs, summing to 76 min.", "HSE06 single point (20 atoms, 36 k-points, spin-polarised): 15 min on 16 vCPUs (Intel Xeon).", "HSE06 DFPT permittivity and Born charges with their ground state (20 atoms, 36 k-points, further k-points of its own for the field's response, spin-polarised): 15 min on 32 vCPUs (Intel Xeon).", "PBEsol+U single point, 4 runs (20 atoms, spin-polarised): from 13 s (24 k-points, light settings) to 24 s (36 k-points) on 4 vCPUs (AMD EPYC), summing to 70 s.", "PBEsol+U single point (20 atoms, 140 k-points, spin-polarised): 23 s on 16 vCPUs (AMD EPYC).", "PBEsol+U search for the lowest filling of the orbitals, 2 runs (20 atoms, 8 k-points, spin-polarised, light settings): 14 to 64 s each on 4 vCPUs (AMD EPYC).", "PBEsol+U relaxation (20 atoms, 36 k-points, spin-polarised, 8 steps): 22 s on 16 vCPUs (AMD EPYC).", "PBEsol+U single point with band energies, 2 runs (20 atoms, 140 k-points, spin-polarised): 25 s (bands at 51 k-points) and 34 s (bands at 131 k-points) on 16 vCPUs (AMD EPYC).", "PBEsol+U DFPT Γ-point phonons, permittivity and Born charges with their ground state (20 atoms, 84 k-points, further k-points of its own for the field's response, spin-polarised): 3.1 min on 16 vCPUs (AMD EPYC).", "PBEsol+U DFPT Γ-point phonons with their ground state (20 atoms, 288 k-points, spin-polarised): 16 min on 16 vCPUs (Intel Xeon).", "Together these used 53 vCPU-hours."]}}